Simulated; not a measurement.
{"formula": "GdIrIn", "space_group": "P-62m", "property": "magnetic moments under pressure", "method": {"name": "r²SCAN, from cells of slightly less and more volume with the shape and atoms relaxed, at 0 K", "program": "dft", "known_error": "In our tests of r²SCAN on three strongly magnetic metals, the net moment's fall with pressure was within 12% of the measured one in two of them, but three times too small in YFe₂, and in 29 crystals whose d ln m/d ln V was 1 or more, another meta-GGA found no magnetic order in half, and typically differed by a factor of two in the rest."}, "notes": ["The values leave out spin–orbit coupling.", "The remaining notes are on the crystal's structure and ground state.", "A non-collinear magnetic order, of which none was calculated, may be lower.", "r²SCAN can choose the wrong magnetic order in a metal."], "caution": "The crystal's structure or ground state is in some doubt; see the notes after the results.", "structure": {"cell": {"a": 7.487, "c": 3.995}, "sites": [["Gd", "3f", 0.4082, 0, 0], ["Ir", "1a", 0, 0, 0], ["Ir", "2d", "1/3", "2/3", 0.5], ["In", "3g", 0.7461, 0, 0.5]], "relaxed_in": "r²SCAN", "starting_structure": "a calculated one from the Materials Project"}, "values": {"log_moment_slope_with_log_volume": 0.03, "hydrostatic_bulk_modulus_GPa": 116}, "ground_state": {"method": "r²SCAN", "program": "dft", "energy_above_hull_meV_per_atom": 0, "magnetic_order": "antiferromagnetic", "kind_of_order_is_decided_in_this_method": false}, "notes_on_the_results": {"notes": ["With 2% less and more volume (steps of 0.02 in ln V), and the shape and atoms relaxed, in the same magnetic order, the pressure changes by +2.43 and −2.22 GPa, which is a bulk modulus of 116 GPa. Each 1% of volume changes a by 0.30% and c by 0.41%.", "The integral of the spin density's size, which is 2.46 μB per atom, changes by −0.05% when squeezed and by +0.06% when stretched, so d ln m/d ln V is 0.03.", "The remaining notes are on the crystal's structure and ground state.", "The magnetic order is undecided, since the lowest states are too close to rank with confidence."]}, "run_times": {"this_property": ["r²SCAN relaxation in a fixed cell, 8 runs (18 atoms, 245 k-points, spin-polarised): from 1.9 min (2 steps) to 4.0 min (3 steps) on 16 vCPUs (AMD EPYC), summing to 23 min."]}}